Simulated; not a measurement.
{"formula": "YSF", "space_group": "P6_3/mmc", "property": "electric field gradients and quadrupole couplings", "method": {"name": "r²SCAN", "program": "dft", "known_error": "In our tests on 74 crystals, 83 quadrupole couplings of various elements lay typically 10% from the measured ones, and within 25% four times in five, though small ones can be far off."}, "notes": ["The gradients are for atoms at rest. Vzz is the tensor's principal value of largest size. A coupling is the size of eQVzz/h, for the isotope's tabulated quadrupole moment Q (Stone, IAEA, INDC(NDS)-0833, 2021). A site's number counts its element's sites in the structure's order.", "The remaining notes are on the crystal's structure and ground state.", "A real form can lie above another if it is made at high pressure or temperature. DFT can also misrank two forms, as r²SCAN puts rutile above anatase, and hcp Co above bcc.", "The gap in r²SCAN is typically 20 to 30% too narrow, by our tests."], "caution": "The crystal's structure or ground state is in some doubt; see the notes after the results.", "values": {"sites": {"Y1": {"Vzz_1e21_V_per_m2": 2.17, "asymmetry": 0.0}, "Y2": {"Vzz_1e21_V_per_m2": 5.68, "asymmetry": 0.0}, "S": {"Vzz_1e21_V_per_m2": 0.87, "asymmetry": 0.0, "Vzz_axis": "along c (towards a neighbouring Y)", "isotope": "33S", "quadrupole_coupling_size_MHz": 1.46, "highest_NQR_line_MHz": 0.732}, "F1": {"Vzz_1e21_V_per_m2": -0.71, "asymmetry": 0.0}, "F2": {"Vzz_1e21_V_per_m2": -0.78, "asymmetry": 0.0}}}, "structure": {"cell": {"a": 4.039, "c": 16.784}, "sites": [["Y", "2a", 0, 0, 0], ["Y", "2c", "1/3", "2/3", 0.25], ["S", "4f", "1/3", "2/3", 0.0861], ["F", "2b", 0, 0, 0.25], ["F", "2d", "1/3", "2/3", 0.75]], "relaxed_in": "r²SCAN", "starting_structure": "a measured one from the Crystallography Open Database"}, "ground_state": {"method": "r²SCAN", "program": "dft", "energy_above_hull_meV_per_atom": 40, "magnetic_order": "none"}, "notes_on_the_results": {"notes": ["By Löwdin's projections, S's p orbital along the axis of Vzz holds 1.61 electrons, and the two across it 1.64 each on average. These counts move charge from anions to cations, so they compare only between sites with like neighbours, and to about 0.03 electron. In our tests an imbalance of under 0.2 electron followed the gradient poorly.", "The remaining notes are on the crystal's structure and ground state.", "The crystal lies 40 meV per atom above another structure of this formula, one from the Materials Project in space group P4/nmm."]}, "run_times": {"this_property": ["r²SCAN single point with electric field gradients (12 atoms, 243 k-points): 8 s on 4 vCPUs (AMD EPYC).", "r²SCAN single point (12 atoms, 243 k-points): 10 s on 4 vCPUs (AMD EPYC).", "Together these used 72 vCPU-seconds."]}}